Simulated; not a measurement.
{"formula": "CuBr", "space_group": "F-43m", "property": "the elastic constants, and the bulk, shear and Young's moduli, in a hybrid", "method": {"name": "small strains in a hybrid, starting from the crystal as relaxed in PBE0", "program": "dft", "run_in": "PBE0", "as_run": ["The DFT code strained the relaxed crystal in PBE0. Its stresses are corrected for a coarse k-mesh by runs of r²SCAN."], "in_general": "The crystal is strained slightly along each independent direction, in the hybrid that relaxed it and its own magnetic order. Each cell's atoms are relaxed on a coarse k-mesh, and r²SCAN's change of stress on a fine one corrects for that, except in a magnetic or correlated insulator, or where a strain nearly closes r²SCAN's gap. The moduli are Hill's means at 0 K. The DFT code relaxes the crystal and each strained cell's atoms, and gives the stresses. Our own scripts combine them and fit the constants."}, "notes": ["The DFT code strained the relaxed crystal in PBE0. Its stresses are corrected for a coarse k-mesh by runs of r²SCAN."], "structure": {"cell": {"a": 5.726}, "sites": [["Cu", "4a", 0, 0, 0], ["Br", "4c", 0.25, 0.25, 0.25]], "relaxed_in": "PBE0", "starting_structure": "a measured one from the Crystallography Open Database"}, "values": {"bulk_modulus_in_GPa": 42, "shear_modulus_in_GPa": 12, "Young's_modulus_in_GPa": 32}, "notes_on_the_results": {"notes": ["Elastic constants in GPa (atoms relaxed under strains of about 1%): C₁₁ = 50.7, C₁₂ = 37.5, C₄₄ = 17.0.", "A polycrystal, by Hill's mean: bulk modulus 41.9 GPa, shear modulus 11.7 GPa, Young's modulus 32.0 GPa, Poisson's ratio 0.37.", "Held at the hybrid's lattice and not its own, and with its atoms relaxed, r²SCAN gives a bulk modulus of 40.8 GPa and a shear modulus of 12.3 GPa."]}, "run_times": {"this_calculation": ["r²SCAN relaxation in a fixed cell for the elastic constants, 3 runs (2 atoms, 10×10×10 k-mesh): from 3 s (1 step) to 20 s (3 steps) on 4 vCPUs, summing to 36 s.", "PBE0 relaxation in a fixed cell for the elastic constants, 2 runs (2 atoms, 6×6×6 k-mesh, 1 step): 10 to 13 s each on 16 vCPUs (AMD EPYC).", "r²SCAN single point for the elastic constants, 4 runs (2 atoms): from 1 s (6×6×6 k-mesh) to 3 s (10×10×10 k-mesh) on 4 vCPUs (AMD EPYC), summing to 8 s.", "Together these used 9.1 vCPU-minutes."]}}